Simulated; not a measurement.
{"formula": "Ti5NiSn2", "space_group": "Pm", "property": "Mössbauer parameters", "of": {"nucleus": "119Sn"}, "method": {"name": "r²SCAN", "program": "dft", "known_error": "In our tests its isomer shifts missed 27 measured ones by 0.12 mm/s on average, and its splittings were typically a quarter off, and too large for tin(II)."}, "notes": ["The parameters are for atoms at rest. Velocities are for the γ ray of 23.87 keV. The splitting has the sign of eQVzz, for the excited level's tabulated quadrupole moment Q of −132 mb (Stone, IAEA, INDC(NDS)-0833, 2021). A site's number counts its element's sites in the structure's order.", "The hyperfine field rests on the calculated magnetic order, leaves out its orbital and dipolar parts, and isn't given as a value. At Sb in Pd₂MnSb it was 15% too large (Phys. Rev. C 13, OSTI 7362589).", "The isomer shift is against CaSnO₃ or SnO₂, from the density at the nucleus by a straight line that is fitted to the measured shifts of 27 sites. How well it ranks similar crystals hasn't been tested.", "Spin–orbit coupling is left out, which can move the gradients at and beside Sn. In our tests it moved some heavy elements' by next to nothing, and Bi's in Bi₂Se₃ by over half.", "The gradients are those of the magnetic state, whose order, uneven filling of the orbitals or slight distortion can give a site a gradient or an asymmetry that the structure's symmetry forbids.", "The remaining notes are on the crystal's structure and ground state.", "r²SCAN can give a metal moments that are too large, or that the real one lacks, and can choose the wrong order."], "caution": "The crystal's structure or ground state is in some doubt; see the notes after the results.", "structure": {"cell": {"a": 5.672, "b": 4.618, "c": 5.86, "beta": 116.26}, "sites": [["Ti", "1a", 0, 0, 0], ["Ti", "1a", 0.0374, 0, 0.4831], ["Ti", "1a", 0.5182, 0, 0.5109], ["Ti", "1b", 0.2994, 0.5, 0.2313], ["Ti", "1b", 0.3665, 0.5, 0.7166], ["Ni", "1b", 0.8265, 0.5, 0.2117], ["Sn", "1a", 0.5146, 0, 0.0272], ["Sn", "1b", 0.8485, 0.5, 0.6801]], "relaxed_in": "r²SCAN", "starting_structure": "a calculated one from the Open Quantum Materials Database"}, "values": {"sites": {"Sn1": {"isomer_shift_mm_per_s": 1.55, "quadrupole_splitting_mm_per_s": 0.6, "Vzz_1e21_V_per_m2": -7.03, "asymmetry": 0.44, "Vzz_axis": "at 82° to its shortest bond (to Ni)", "contact_hyperfine_field_T": null}, "Sn2": {"isomer_shift_mm_per_s": 1.58, "quadrupole_splitting_mm_per_s": -1.04, "Vzz_1e21_V_per_m2": 12.3, "asymmetry": 0.33, "Vzz_axis": "towards a neighbouring Ni", "contact_hyperfine_field_T": null}}, "mean_isomer_shift_mm_per_s": 1.56}, "ground_state": {"method": "r²SCAN", "program": "dft", "energy_above_hull_meV_per_atom": 96, "magnetic_order": "antiferromagnetic"}, "notes_on_the_results": {"notes": ["At Sn1 the calculation gives a contact hyperfine field of size 5.4 T.", "At Sn2 the calculation gives a contact hyperfine field of size 8.5 T.", "By Löwdin's projections, Sn1's valence shell holds 1.40 s and 3.44 p electrons, of which the p orbital along the axis of Vzz holds 1.15 electrons, and the two across it 1.14 each on average; Sn2's valence shell holds 1.40 s and 3.41 p electrons, of which the p orbital along the axis of Vzz holds 1.08 electrons, and the two across it 1.16 each on average. These counts move charge from anions to cations, so they compare only between sites with like neighbours, and to about 0.03 electron. In our tests an imbalance of under 0.2 electron followed the gradient poorly. In a few test crystals an s electron was worth about +3.6 mm/s of shift, and a p electron −0.4.", "The remaining notes are on the crystal's structure and ground state.", "The crystal's relaxation began in space group Amm2 with 8 atoms in the primitive cell, and didn't keep that symmetry.", "Against the structure on which the magnetic orders were first compared, the lowest one's relaxation strains the crystal by up to 4.4% and shifts atoms by up to 0.29 Å."]}, "run_times": {"this_property": ["r²SCAN single point with electric field gradients, 2 runs (16 atoms, spin-polarised): 2.3 min (336 k-points) and 9.9 min (700 k-points) on 16 vCPUs.", "r²SCAN single point (16 atoms, 384 k-points, spin-polarised): 11 min on 16 vCPUs (Intel Xeon).", "Together these used 6.2 vCPU-hours."]}}